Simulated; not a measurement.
{"material": "P-3m1 La₂O₃(0001) on Fm-3m Ni(111)", "what": "A dielectric film's permittivity, and the inverse capacitance of its ideal interface, calculated in r²SCAN+rVV10", "check_against_measurements": "The interface capacitance from this method failed its check against measurements, so it is only an ideal, abrupt interface's and shouldn't be taken for a real device's. On six measured capacitors it did worse than guessing, being about 60 m²/F too low for two of amorphous Al₂O₃, for which sapphire stood in, and from 7 too low to 9 too high for the others. The permittivities were far better than guessing, but also missed the bars that were set beforehand: the static one through a few crystals with soft modes, and the electronic one narrowly.", "cell": {"method": "Both lattices are from r²SCAN+rVV10 in VASP, and the electrode is strained to fit the film. This is the pair's smallest fit, whose faces needn't be those that would grow. The learned potential PET-MAD, with D3's dispersion, relaxed 32 placings and chose the endings and how the two lie. The potential has no spin, so it held the electrode rigid, with stand-ins for any Fe or Co. r²SCAN+rVV10 in our DFT code then relaxed the stack to 0.01 eV/Å, within any symmetry that it nearly had, and with the electrode's last 3 Å held where that potential left it. In DFT the electrode started as a ferromagnet. It wasn't searched for unstable modes, and nothing tests whether the two would react.", "film": {"bulk_lattice_lengths_A": [3.924, 3.924, 6.077], "atoms": 60, "thickness_between_outer_atoms_A": 22.8, "plane_at_the_interface_before_relaxing": "3 O"}, "electrode": {"bulk_lattice_lengths_A": [3.469, 3.469, 3.469], "atoms": 35, "thickness_between_outer_atoms_A": 8.0, "plane_at_the_interface_before_relaxing": "7 Ni", "strain_in_the_plane": "+4.7% and +4.7%"}, "shortest_distance_across": "2.16 Å, from the electrode's Ni to the film's O"}, "definitions": "The permittivity is along the film's normal. For a film of thickness t, 1/C per area is t/(ε ε₀) plus this one interface's inverse capacitance, and a capacitor's other interface adds its own. t counts from where the film would begin if all its atoms had the density of its middle, and each Å by which that plane is moved into the film adds 11.29/ε m²/F. A negative value only means that the film acts thinner than t. The added oxide thickness is the same quantity in Å of SiO₂. The electrode's imperfect screening is included. A small part of that, the Fermi level's rise within its bands, was worked out from its levels outside the program. Here t counts from 0.78 Å above the electrode's highest atom. Our DFT code's own output counts t from the input's dielectric_boundary, midway between the two sides, and lacks that small part, so it prints another value.", "with_relaxed_ions": {"method": "r²SCAN+rVV10, on 5×5 k-points with 0.15 eV of Gaussian smearing. A charged sheet over the film draws in 3×10¹² electrons per cm², and the values come from a straight line through the potential's change in the film. The ions relax in its field, at 0 K, with the film free along its normal and in shear but clamped in its plane. Constant forces cancel those that the first relaxation left.", "program": "Our DFT code (PAW, 500 eV)", "known_error": "The permittivity was a median of 4% from measurements at room temperature, on 39 crystals, but four of the five measured above 30 came out 18 to 110% too high. The inverse capacitance failed its check, and in trials on about 40 stacks a thicker film, a tighter relaxation or an electrode's finer k-mesh moved it by up to 0.8 m²/F, but for one that then fell into another structure.", "warnings": ["Some of these results are doubtful; see the notes after them."], "moment_of_the_cell_bohr_magnetons": 27.3, "errors_from_the_lines_bend_and_any_leak_alone": {"permittivity": 0.3, "inverse_capacitance_m2_per_F": 0.06}, "static_permittivity": 25.2, "inverse_interface_capacitance_m2_per_F": -0.9, "added_oxide_thickness_A": -0.3, "notes_on_the_results": {"warnings": ["The gate stack's results may be inaccurate because the permittivity varies by 1.2% near the middle of the film. Use a thicker film of one material."]}}, "with_frozen_ions": {"method": "r²SCAN+rVV10, on 5×5 k-points with 0.15 eV of Gaussian smearing. A charged sheet over the film draws in 3×10¹² electrons per cm², and the values come from a straight line through the potential's change in the film. The ions are frozen.", "program": "Our DFT code (PAW, 500 eV)", "known_error": "The permittivity was 5% too high on average, against 36 measured crystals. This inverse capacitance wasn't compared with measurements. A k-mesh twice as fine moved it by up to 0.3 m²/F on ten electrodes. VASP repeated it within 0.5 on five of the six stacks that had a value in both codes.", "moment_of_the_cell_bohr_magnetons": 27.3, "errors_from_the_lines_bend_and_any_leak_alone": {"permittivity": 0.02, "inverse_capacitance_m2_per_F": 0.1}, "electronic_permittivity": 4.42, "inverse_interface_capacitance_m2_per_F": -1.8, "added_oxide_thickness_A": -0.6}, "bulk_crystal": {"method": "The dielectric response of the film's bulk crystal in r²SCAN+rVV10, along the film's normal, at 0 K and in a fixed cell", "program": "our DFT code", "known_error": "Against measurements, the electronic value was 5% too high on average (41 crystals). The static one was a median of 5% off (43), but up to 60% too high where a mode is soft, and over three times too high in rutile.", "pressure_at_this_lattice_GPa": 0.3, "static_permittivity": 24.9, "electronic_permittivity": 4.42}, "structure": {"about": "As relaxed above. The first 60 atoms are the film's.", "cell_in_the_plane_A": [[0.0, 6.797], [-5.886, -3.398]], "symbols": "O La O La O O La O La O O La O La O O La O La O O La O La O O La O La O O La O La O O La O La O O La O La O O La O La O O La O La O O La O La O Ni Ni Ni Ni Ni Ni Ni Ni Ni Ni Ni Ni Ni Ni Ni Ni Ni Ni Ni Ni Ni Ni Ni Ni Ni Ni Ni Ni Ni Ni Ni Ni Ni Ni Ni", "positions_A": "-3.92 2.27 38.14; -1.95 1.14 37.54; -3.92 0.00 36.03; -3.92 2.27 34.55; -1.95 1.14 33.89; -3.92 2.27 32.11; -1.95 1.14 31.45; -3.92 0.00 29.95; -3.92 2.27 28.46; -1.95 1.14 27.80; -3.92 2.27 26.02; -1.95 1.14 25.36; -3.92 0.00 23.87; -3.92 2.28 22.38; -1.95 1.14 21.72; -3.91 2.32 19.93; -1.95 1.14 19.29; -3.92 0.19 17.78; -3.92 2.24 16.30; -1.95 1.14 15.37; 0.01 2.27 38.14; -3.92 4.53 37.54; -5.88 -3.39 36.03; 0.01 2.27 34.55; -3.92 4.53 33.89; 0.01 2.27 32.11; -3.92 -2.26 31.45; 0.01 0.00 29.95; 0.01 2.27 28.46; -3.92 -2.26 27.81; 0.01 2.27 26.02; -3.92 -2.26 25.37; 0.01 0.01 23.87; 0.02 2.26 22.38; -3.92 -2.26 21.72; -5.84 -1.15 19.93; -3.92 -2.26 19.24; -0.15 -0.09 17.78; -5.90 -1.11 16.30; -3.92 4.53 16.15; -1.95 5.67 38.14; 0.01 4.53 37.54; -1.95 3.40 36.03; -1.95 5.67 34.55; -5.88 1.14 33.89; -1.96 5.67 32.11; 0.01 4.53 31.45; -1.95 3.40 29.95; -1.95 5.67 28.46; 0.01 4.53 27.80; -1.95 5.67 26.02; 0.01 4.53 25.36; -1.96 3.40 23.87; -1.97 5.66 22.38; 0.01 4.53 21.73; -2.00 5.65 19.93; -5.88 1.14 19.29; -1.79 3.32 17.78; -1.93 5.68 16.30; -5.88 1.14 15.31; -0.27 3.08 6.00; -1.39 4.05 7.90; -1.69 2.63 9.84; -0.28 3.06 11.79; -1.39 4.07 13.74; -1.95 1.14 6.00; -3.08 2.11 7.90; -3.38 0.62 9.84; -1.95 1.14 11.70; -2.99 2.12 13.68; -5.32 -2.75 6.00; -0.55 1.62 7.90; -0.80 0.16 9.84; -5.29 -2.78 11.85; -0.59 1.54 13.68; -3.64 -0.81 6.00; -4.76 0.17 7.90; -5.04 -1.30 9.86; -3.68 -0.82 11.85; -4.77 0.16 13.74; -1.11 5.51 6.00; -2.24 -0.32 7.90; -2.52 5.03 9.86; -1.13 5.52 11.79; -2.29 -0.25 13.68; -4.48 1.62 6.00; -5.60 2.59 7.90; -5.88 1.14 9.86; -4.46 1.63 11.79; -5.58 2.58 13.74; -2.80 3.56 6.00; -3.92 -2.26 7.90; -4.19 3.08 9.86; -2.78 3.61 11.85; -3.92 -2.26 13.97"}, "run_times": ["structure search with the learned potential PET-MAD and D3 (95 atoms): 127 s on 16 vCPUs (Intel Xeon).", "r²SCAN+rVV10 relaxation of the stack in our DFT code (95 atoms): 864 s on 16 vCPUs (Intel Xeon).", "r²SCAN+rVV10 gating of the stack with frozen ions in our DFT code (95 atoms): 1,115 s on 16 vCPUs (AMD EPYC).", "r²SCAN+rVV10 gating of the stack with relaxed ions in our DFT code (95 atoms): 2,212 s on 32 vCPUs (AMD EPYC).", "r²SCAN+rVV10 dielectric response of the bulk crystal in our DFT code (5 atoms): 27 s on 16 vCPUs (AMD EPYC)."]}